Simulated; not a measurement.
{"formula": "NiV2Te5", "space_group": "Cmcm", "property": "band gap", "method": {"name": "HSE06, without phonons or spin–orbit coupling", "program": "dft", "known_error": "In our tests HSE06 left no gap in two magnets that are measured to have one of about 1 eV or more."}, "notes": ["The calculation keeps the crystal's symmetry, so it could miss a gap that needs orbitals or charges to order, or atoms to pair.", "The remaining notes are on the crystal's structure and ground state.", "r²SCAN+rVV10 can give a metal moments that are too large, or that the real one lacks, and can choose the wrong order."], "structure": {"cell": {"a": 3.562, "b": 13.835, "c": 16.454}, "sites": [["Ni", "4c", 0, 0.2089, 0.25], ["V", "8f", 0, 0.2758, 0.6124], ["Te", "4c", 0, 0.8322, 0.25], ["Te", "8f", 0, 0.0847, 0.143], ["Te", "8f", 0, 0.3514, 0.0434]], "relaxed_in": "r²SCAN+rVV10", "starting_structure": "a guess, made by putting other elements into a known structure and scaling its cell"}, "values": {"band_gap_eV": 0.0}, "ground_state": {"method": "r²SCAN+rVV10", "program": "dft", "energy_above_hull_meV_per_atom": 93, "band_gap_eV": 0.0, "band_gap_with_spin_orbit_eV": 0.0, "magnetic_order": "antiferromagnetic"}, "run_times": {"this_property": ["HSE06 single point with band energies, 2 runs (16 atoms, 40 k-points, bands at 8 k-points, spin-polarised): 3.9 to 5.7 min each on 32 vCPUs (Intel Xeon).", "PBEsol+U single point, 2 runs (16 atoms, 12 k-points, spin-polarised): 23 to 27 s each on 4 vCPUs (Intel Xeon).", "PBEsol+U search for the lowest filling of the orbitals (16 atoms, 12 k-points, spin-polarised, light settings): 20 min on 4 vCPUs (Intel Xeon).", "Together these used 6.6 vCPU-hours."]}}